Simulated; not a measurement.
{"step": "cyclo[CH2CHCHCHCHCH]* → C6H6* + H*", "abbreviations": {"C6H6": "benzene, C6H6"}, "face": "Cu(111)", "about": "Part of a network of reactions for the thermal atomic layer deposition of Cu on itself. The slab was cut from the crystal at rev-vdW-DF2's lattice (a = 3.608 Å), and is 6.2 Å thick, with its lowest 50% of atoms held. In rev-vdW-DF2's tests of this slab with Cl, CO and an adatom, a finer k-mesh than the energies' moved an energy of adsorption by up to 0.02 eV (1.4%), a wider cell (where the site was the same) by 0.03 eV (2.2%), and more held layers by 0.04 eV (3.0%), where the percentages are of those energies' mean size.", "method": "Plane-wave PAW DFT in our DFT code. rev-vdW-DF2 made the structures and vibrations, from starts that learned potentials proposed, and r²SCAN+rVV10, optB88-vdW and RPBE are single points on those structures. optB88-vdW is close kin to rev-vdW-DF2, so their agreement shows little, and RPBE has no dispersion, so it binds large fragments too weakly. A star marks what is adsorbed. Each fragment is alone in its cell on a clean face, where a film that grows is crowded and rough. Energies are electronic, with no zero-point energy unless they say so. The slab is Cu64, with its lowest 32 atoms held, in a cell of 0.90 nm² by 22.5 Å, with a dipole correction. Its k-mesh is 2×2 shifted for structures and 4×4 shifted for energies, which are extrapolated from a Gaussian smearing of 0.2 eV. Each energy had a search for lower electronic states. rev-vdW-DF2's also tested for a magnet, and the other methods have spin only where it found one. Wavenumbers are with the slab held still, so by the reduced mass the stretch of a bond to one of its atoms is too low, by up to about half where that atom is much the lighter. Reactants and products are each at their lowest found, and apart, from runs that aren't among those timed here. Atoms count as bonded within 1.22 times the sum of their covalent radii plus 0.1 Å, and hollows of different stacking aren't told apart.", "search": "The learned potential PET-MAD began 18 scans and 40 guesses with the bonds half made, and refined the lowest, which it also tried at 24 other places. Another learned potential climbed from 32 copies of the lowest tops. DFT tried 2 of the lowest paths, and a lower one may exist. Moves between sites and conformers are taken to be faster than the step. One calculator jumped between all these structures, which is the likely cause of any warning on its trajectory's energy.", "known_errors": ["Against 15 barriers of small molecules on Ru, Rh, Ir and NiAl, derived from measurements (three are those of functionals that match molecular beams, one of them RPBE), the mean absolute error was 0.41 eV (46% of the mean size) in rev-vdW-DF2, 0.50 (55%) in r²SCAN+rVV10, 0.35 (39%) in optB88-vdW and 0.16 (18%) in RPBE. On average rev-vdW-DF2 put the 7 from the gas 0.56 eV (77%) too low, the 5 splittings on the surface 0.29 eV (31%) too low and the 3 recombinations 0.28 eV (22%) too high. In rev-vdW-DF2, 29 differences between them of over 0.2 eV (0.87 on average) were 58% off, and 86% had the right sign. So rev-vdW-DF2 missed our pass mark (0.2 eV and 25%, with differences under 50% off and 85% right in sign). RPBE met it. Trends between faces are barely tested. No measured case had a halogen, a precursor or a large ligand, or was on Mo or a silicide.", "A random 162 steps were searched again on PET-MAD alone, about three times as hard and from another seed. In rev-vdW-DF2 its top was over 0.1 eV lower (about 14% of a typical barrier) in 24, and that much higher in 11. Only 10 of the lower ones were converged saddles that lead to the products, and those were at most 0.5 eV lower.", "As a test of the program alone, VASP made r²SCAN+rVV10 single points on the same structures for 1099 steps of smaller fragments without spin. Its barriers differed from our DFT code's by a mean 0.004 eV (0.6% of their mean size), and by at most 0.03."], "outcome": "The top is a saddle that was converged on DFT's forces, with a negative curvature along its mode. DFT relaxations from its two sides gave the structures before and after it. Those could stop at 0.05 eV/Å, so either may be a shelf and no true minimum.", "top_above_the_reactants_eV": {"rev-vdW-DF2": 0.6, "r²SCAN+rVV10": 0.74, "optB88-vdW": 0.54, "RPBE": 0.38, "range": "0.36 eV, 64% of their mean size (0.20 eV without RPBE)"}, "reaction_energy_eV": {"rev-vdW-DF2": -0.51, "r²SCAN+rVV10": -0.45, "optB88-vdW": -0.63, "RPBE": -0.89, "range": "0.44 eV, 71% of their mean size (0.18 eV without RPBE)", "signs": "agree"}, "rates": {"about": "By transition-state theory, at kT/h over the highest in free energy of the top and the two sides, with no tunnelling, diffusion or count of equivalent paths. Where two fragments meet, a constant is per site, and is to be multiplied by both coverages. The adsorbate's atoms vibrate harmonically on a rigid slab, with imaginary modes and those under 50 cm⁻¹ raised to that, which understates the entropy of what is loosely bound.", "°C": [200, 300, 400], "forward": {"rev-vdW-DF2_zero_point_change_to_the_top_eV": -0.16, "rev-vdW-DF2_prefactor_over_the_top_at_300_°C_per_s": "7.8e+13", "log10_rate_constant_per_s": {"rev-vdW-DF2": [9.1, 10.0, 10.7], "r²SCAN+rVV10": [7.7, 8.8, 9.7], "optB88-vdW": [9.8, 10.6, 11.2], "RPBE": [11.5, 12.0, 12.3], "range": [3.8, 3.2, 2.6], "range_without_RPBE": [2.1, 1.8, 1.5]}}, "backward": {"rev-vdW-DF2_zero_point_change_to_the_top_eV": -0.09, "rev-vdW-DF2_prefactor_over_the_top_at_300_°C_per_s": "4.0e+12", "log10_rate_constant_per_s": {"rev-vdW-DF2": [1.7, 3.6, 5.0], "r²SCAN+rVV10": [0.9, 3.0, 4.5], "optB88-vdW": [1.0, 3.1, 4.6], "RPBE": [-0.1, 2.2, 3.8], "range": [1.8, 1.4, 1.2], "range_without_RPBE": [0.8, 0.6, 0.5]}}}, "in_rev-vdW-DF2": {"apart": {"cyclo[CH2CHCHCHCHCH]*": "C to 1 Cu (×3)", "C6H6*": "no bond to the slab", "H*": "H to 3 Cu"}, "along_the_path": {"before": {"eV_against_the_top_on_the_structures_mesh": -0.61, "parting_C7–H8_Å": 1.1, "bonded": "C to 1 Cu (×3)"}, "top": {"eV_against_the_top_on_the_structures_mesh": 0.0, "parting_C7–H8_Å": 1.39, "bonded": "C to 1 Cu; H to 1 Cu"}, "after": {"eV_against_the_top_on_the_structures_mesh": -1.1, "parting_C7–H8_Å": 3.49, "bonded": "H to 3 Cu"}}, "at_the_top": {"bonds_to_the_slab_Å": {"C1–Cu(s)": [2.26], "H8–Cu(s)": [1.83]}, "own_bonds_Å": {"C1–C3": 1.43, "C3–C5": 1.37, "C5–C7": 1.45, "C7–H8": 1.39, "C7–C10": 1.45, "C1–C12": 1.43, "C10–C12": 1.38}, "bader_charge_e": -0.13, "bader_charges_e": {"C1": -0.11, "C3": -0.03, "C5": -0.02, "C7": -0.04, "C10": -0.05, "C12": -0.05}, "work_function_eV": {"clean": 5.02, "with_it": 4.24}, "d_band_centre_of_the_bonded_atoms_when_clean_eV": -2.44, "largest_move_of_a_slab_atom_Å": 0.15, "wavenumbers_cm-1": "929i 43 51 55 96 102 196 358 403 520 584 596 684 719 759 848 876 921 929 933 962 993 1005 1115 1134 1157 1215 1314 1323 1409 1441 1463 1560 3030 3044 3060 3072 3090 3093", "structure_Å": "C1 0.00 0.00 2.40; H2 0.80 -0.74 2.47; C3 0.29 1.35 2.78; H4 1.33 1.65 2.91; C5 -0.72 2.25 3.01; H6 -0.49 3.28 3.29; C7 -2.10 1.88 2.75; H8 -2.33 2.27 1.44; H9 -2.87 2.52 3.19; C10 -2.38 0.45 2.74; H11 -3.41 0.11 2.87; C12 -1.36 -0.45 2.53; H13 -1.56 -1.52 2.52; Cu(s) 0.07 0.15 0.14; Cu(s) -1.26 2.41 -0.04"}}, "run_times": ["a search for a fragment's poses with the learned potential PET-MAD (77 atoms): 797 s on 16 vCPUs (Intel Xeon).", "a search for a step's saddles with the learned potential PET-MAD (77 atoms): 622 s on 16 vCPUs (Intel Xeon).", "rev-vdW-DF2 search for a saddle and its ends in our DFT code, with the learned potential PET-MAD choosing the steps, 2 runs (77 atoms): 732 to 918 s each on 16 vCPUs (AMD EPYC).", "rev-vdW-DF2 relaxation of a slab in our DFT code (64 atoms): 33 s on 16 vCPUs (AMD EPYC).", "rev-vdW-DF2 single point on a slab in our DFT code, with a search for lower electronic states, 3 runs (64 to 77 atoms): 61 to 2,665 s each on 16 vCPUs (AMD EPYC, Intel Xeon).", "r²SCAN+rVV10 single point on a slab in our DFT code, with a search for lower electronic states, 2 runs (64 to 77 atoms): 156 to 185 s each on 16 vCPUs (AMD EPYC).", "optB88-vdW single point on a slab in our DFT code, with a search for lower electronic states, 2 runs (64 to 77 atoms): 51 to 158 s each on 16 vCPUs (AMD EPYC).", "RPBE single point on a slab in our DFT code, with a search for lower electronic states, 2 runs (64 to 77 atoms): 42 to 62 s each on 16 vCPUs (AMD EPYC, Intel Xeon).", "searches for saddles and their ends with a learned potential, and not DFT (77 atoms): 19 s on one shared H100.", "rev-vdW-DF2 force constants of an adsorbate by finite differences in our DFT code, 3 runs (77 atoms): 354 to 483 s each on 16 vCPUs (AMD EPYC)."]}